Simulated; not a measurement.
{"formula": "Y2ScIn", "space_group": "Imm2", "property": "relaxed structure and formation energy", "method": {"name": "r²SCAN", "program": "dft", "known_error": "On alloys and other crystals with few anions or none in our tests, it missed measured formation enthalpies by 0.05 eV per atom and volumes by 1.5% on average. Its competing phases and elements may have used any of our builds. Put on one zero, their energies agreed within 0.13 meV per atom in nine of ten, but about one magnetic run in fifty ended in another state."}, "notes": ["A learned potential took the relaxation's first steps, and DFT finished it. No distortion of lower symmetry was looked for, except any that an order of spins or orbitals brings, so the crystal may be unstable against one.", "The hull is built from a list of measured and predicted phases of these elements, in the same method. Most of those were relaxed by a learned potential and then loosely by DFT, which in a few left the potential's cell as it was.", "In our tests the cohesive energies of 22 transition metals missed by 0.4 eV per atom on average, and a compound carries its elements' errors in proportion.", "The states at the Fermi level are averaged over about 0.1 eV.", "A label such as Y1 counts that element's sites, in the structure's order.", "The formation energy is relative to hcp Y (ferromagnetic in r²SCAN, unlike the real metal; the moments lower that metal by about 40 meV per Y atom), hcp Sc (ferromagnetic in r²SCAN, unlike the real metal; the moments lower that metal by about 40 meV per Sc atom) and tetragonal In."], "caution": "Some of these results are doubtful; see the notes after them.", "structure": {"cell": {"a": 3.797, "b": 5.234, "c": 11.214}, "sites": [["Y", "2a", 0, 0, 0], ["Y", "2b", 0, 0.5, 0.2215], ["Sc", "2a", 0, 0, 0.4447], ["In", "2b", 0, 0.5, 0.7352]], "relaxed_in": "r²SCAN", "before_relaxation": {"source": "a calculated one from the Alexandria database", "space_group": "Imm2", "cell": {"a": 3.743, "b": 5.28, "c": 11.233}, "sites": [["Y", "2a", 0, 0, 0], ["Y", "2b", 0, 0.5, 0.2221], ["Sc", "2a", 0, 0, 0.4485], ["In", "2b", 0, 0.5, 0.7359]]}}, "values": {"formation_energy_eV_per_atom": -0.314, "energy_above_hull_meV_per_atom": 60, "cohesive_energy_eV_per_atom": 3.98, "band_gap_eV": 0.0, "states_at_fermi_level_per_eV_per_atom": 0.94, "unenhanced_sommerfeld_coefficient_mJ_per_K2_per_mol_of_atoms": 2.22, "density_g_per_cm3": 5.03, "volume_Å3_per_atom": 27.86, "magnetic_order": "none", "dimensions_of_bonding": 3, "is_polar": true, "nearest_neighbours_Å": {"Sc–In": 3.02, "Y–In": 3.24}, "neighbours": {"Y1": "2 In at 3.25 Å, 4 Sc at 3.29 Å and 6 Y (2 at 3.61, 2 at 3.65 and 2 at 3.80 Å)", "Y2": "4 In at 3.24 Å, 6 Y (2 at 3.61, 2 at 3.65 and 2 at 3.80 Å) and 4 Sc (2 at 3.62 and 2 at 3.64 Å)", "Sc": "2 In at 3.02 Å and 8 Y (4 at 3.29, 2 at 3.62 and 2 at 3.64 Å)", "In": "2 Sc at 3.02 Å and 6 Y (4 at 3.24 and 2 at 3.25 Å)"}, "shortest_distances_of_other_pairs_Å": {"Sc–Sc": 3.8, "In–In": 3.8}, "lowest_mixture_of_other_formulas": [{"formula": "Y2In", "space_group": "P6_3/mmc", "share_of_atoms": 0.5, "formation_energy_eV_per_atom": -0.495, "structure_is_from": "the Materials Project"}, {"formula": "Sc3In", "space_group": "P6_3/mmc", "share_of_atoms": 0.333, "formation_energy_eV_per_atom": -0.382, "structure_is_from": "the Materials Project"}, {"formula": "Y", "share_of_atoms": 0.167}], "energy_above_that_mixture_meV_per_atom": 60}, "notes_on_the_results": {"notes": ["Another structure of this formula, one from Alexandria in space group P2_1/m, lies 17 meV per atom below the crystal. That structure has a formation energy of −0.331 eV per atom and 27.9 Å³ per atom, and is listed with 8 atoms in its primitive cell. On its own mesh of k-points, that structure's gap is zero in r²SCAN.", "No lower state came from starting with parallel or opposed spins."]}, "run_times": {"relaxation_and_ground_state": ["The learned potential PET-MAD, first guess at the structure, which DFT may not use (4 atoms): 13 s on 4 vCPUs (AMD EPYC).", "r²SCAN single point, 13 runs: from 8 s (4 atoms, 432 k-points, light settings) to 41 s (4 atoms, 320 k-points, spin-polarised, light settings) on 4 vCPUs, summing to 4.5 min.", "r²SCAN single point, 4 runs (8 atoms, spin-polarised, light settings): from 12 s (200 k-points) to 40 s (240 k-points) on 16 vCPUs (Intel Xeon), summing to 1.8 min.", "r²SCAN relaxation (4 atoms, 320 k-points, 5 steps): 17 s on 4 vCPUs (AMD EPYC).", "r²SCAN relaxation (4 atoms, 1,944 k-points, 5 steps): 51 s on 16 vCPUs (Intel Xeon).", "r²SCAN single point with band energies (4 atoms, 432 k-points, bands at 327 k-points): 20 s on 4 vCPUs (AMD EPYC).", "Together these used 63 vCPU-minutes."]}}